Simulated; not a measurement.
{"formula": "PbO", "space_group": "Aem2", "property": "lattice thermal conductivity", "of": {"temperature_K": 300}, "method": {"name": "harmonic phonons by finite displacements in r²SCAN+rVV10", "program": "Our DFT code for the forces and phonopy 4.13 for the interpolation, with our own scripts for the force constants and sums", "known_error": "In our tests of r²SCAN, 11 of 136 crystals with a measured structure had an imaginary mode, and in 7 crystals whose lowest mode was at 20i to 73i cm⁻¹, VASP's lay within 9 cm⁻¹ of it."}, "notes": ["Wavevectors q are in the reciprocal axes of the conventional cell.", "The vibrations are calculated without spin–orbit coupling, which can shift them with such heavy atoms.", "The remaining notes are on the crystal's structure and ground state.", "The gap in r²SCAN+rVV10 is typically 20 to 30% too narrow, by our tests.", "With spin–orbit coupling a gap in r²SCAN+rVV10 is usually too narrow, so it needn't be nearer the real one than the gap without."], "caution": "Some of these results are doubtful; see the notes after them.", "values": {"conductivity_W_per_m_K": null}, "structure": {"cell": {"a": 6.057, "b": 4.871, "c": 5.07}, "sites": [["Pb", "4c", 0.229, 0.25, 0], ["O", "4c", 0.1344, 0.25, 0.4441]], "relaxed_in": "r²SCAN+rVV10", "starting_structure": "a calculated one from the Open Quantum Materials Database"}, "ground_state": {"method": "r²SCAN+rVV10", "program": "our DFT code", "energy_above_hull_meV_per_atom": 36, "magnetic_order": "none"}, "notes_on_the_results": {"notes": ["No conductivity was calculated, since the Boltzmann equation needs every phonon to be real.", "There are imaginary modes at 3 of the 8 wavevectors that were calculated. The lowest calculated mode is 120i cm⁻¹ at the zone-boundary point q = (0, 0, 1). It has 97% of its kinetic energy on O, and moves the atoms mostly along b. O moves furthest. So the crystal would distort at 0 K, unless zero-point motion prevents it. Heat can make such a structure stable, which harmonic phonons can't show.", "The remaining notes are on the crystal's structure and ground state.", "The crystal's relaxation began in space group C2 with 4 atoms in the primitive cell, and ended within 0.03 Å of the higher symmetry of space group Aem2.", "The crystal lies 36 meV per atom above another structure of this formula, a measured one (COD 9012701) in space group P4/nmm."]}, "run_times": {"this_property": ["Our DFT code, r²SCAN+rVV10 single point, 9 runs (4 atoms, 384 k-points): 13 to 21 s each on 4 vCPUs (Intel Xeon), summing to 2.6 min.", "Our DFT code, r²SCAN+rVV10 single point, 38 runs: from 7 s (8 atoms, 192 k-points) to 31 s (16 atoms, 96 k-points) on 16 vCPUs, summing to 10 min.", "Our DFT code, r²SCAN DFPT permittivity and Born charges with their ground state (4 atoms, 192 k-points, 384-point k-mesh for the field's response in a reduced basis, 1,568-point k-mesh for the sum of the electric susceptibility): 2.6 min on 4 vCPUs (Intel Xeon).", "phonopy, phonon spectrum and thermal properties from given force constants (4 atoms): 3 s on 4 vCPUs (AMD EPYC).", "phonopy, phonon density of states from given force constants (4 atoms): 2 s on 4 vCPUs (AMD EPYC).", "Together these used 3.0 vCPU-hours."]}}